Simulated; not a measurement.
{"reaction": "Sn(OEt)4 → Sn(OH)(OEt)3 + C2H4", "what": "Loss of an alkene from OEt in tetraethoxotin, in the gas", "ligands": {"OEt": "ethoxo", "OH": "hydroxo"}, "about": "Each species is calculated as one uncharged molecule in vacuum, in its lowest form found, whatever its form in a real solid, liquid or vapour. Molecules are chosen to fill series, and some have never been made.", "series": ["Loss of an alkene from OEt in M(OEt)4, in the gas", "Loss of an alkene from X in SnX4, in the gas", "Loss of an alkene from OEt in Sn(OEt)Z3, in the gas"], "method": {"program": "The DFT code, in Gaussian basis sets, with all electrons and scalar relativity (X2C).", "structures": "Shapes, conformers and spins were searched with the learned potential OrbMol-v2. The lowest few of each spin were then relaxed in PBE0-D3(BJ), which also gave the harmonic vibrations. That used x2c-TZVPPall on C and H, and the energies' basis on other atoms.", "energies": "Single points on those structures, each with a search for lower electronic states, in x2c-TZVPPall (quadruple zeta from K on) with added diffuse functions, and with no counterpoise correction. Open shells are unrestricted, and so is a singlet where that lowers it. Each species has the spin that is lowest in ωB97M-V, which is the main method. ωB97M(2) is a double hybrid.", "CCSD(T)": "On restricted Hartree–Fock orbitals, in x2c-TZVPPall, plus MP2's change on going to x2c-QZVPPall with added diffuse functions. Hf to Hg instead have cc-pwCVTZ-PP and cc-pwCVQZ-PP, with core potentials. The valence is correlated, with any shells just under it, and the rest is frozen. It isn't extrapolated to a complete basis.", "thermal_terms": "An ideal gas at 1 bar, of rigid rotors with PBE0-D3(BJ)'s unscaled harmonic vibrations. The entropy of modes under about 100 cm⁻¹ is damped by Grimme's formula. Only one conformer counts, so entropies and free energies of floppy molecules are rough. All the methods share these terms, and the spin–orbit shift.", "charges_and_bond_orders": "Intrinsic charges and spin populations come from the DFT code's own form of intrinsic atomic orbitals, and bond orders are Wiberg–Mayer indices in similar orbitals.", "spin_orbit_coupling": "Its shift is that of self-consistent two-component PBE0, in a triple-zeta basis with spin–orbit core potentials on heavy atoms. A light degenerate radical has its first-order lowering instead, and a free F, Cl or Br atom has its hydride's shift plus that lowering (an atom's from the DFT code's built-in PBE atom)."}, "check_against_measurements": "This kind of step is unchecked, as the check had no such case. On 16 measured enthalpies of reductive elimination (of H2, CH4, SiH4 or a halogen, mostly from groups 13 and 14), ωB97M-V is off by a mean of 11 kJ/mol (3.7%), and passes the marks that were set beforehand.", "check_of_the_search": "Of 139 random reactions that were searched again, with 2.5 times the effort and other random starts, 0 of 263 species and 2 of 32 saddles came out over 4 kJ/mol lower. The largest fall in a barrier was 41 kJ/mol (13%). The reaction enthalpies moved by a mean of 0.1 kJ/mol (0.04%). That leaves out 1 whose repeat hadn't ended.", "products_less_reactants": {"enthalpy_at_298_K_kJ_per_mol": {"ωB97M-V": 57.6, "PBE0-D3(BJ)": 69.3, "r²SCAN-D4": 64.1, "ωB97M(2)": 58.7, "CCSD(T)": 53.4}, "agreement": "The 5 values agree on its sign. They span 16 kJ/mol, or 28% of ωB97M-V's.", "its_parts_kJ_per_mol": {"ωB97M-V electronic energy": 69.3, "spin–orbit shift": 0.0, "PBE0-D3(BJ) zero-point energy": -14.6, "heating to 298 K": 2.9}, "PBE0-D3(BJ)_entropy_at_298_K_J_per_mol_K": 175, "ωB97M-V_Gibbs_energy_at_1_bar_kJ_per_mol": {"298 K": 5, "500 K": -33, "700 K": -71}, "D3(BJ)_dispersion's_part_of_PBE0's_value_kJ_per_mol": 12.1}, "barrier": {"path": "One step, in the reactant's spin, in which a hydrogen moves from the alkyl group's second carbon to the ligand's donor atom, whose bond to that group breaks. No other mechanism was searched, and one may be faster.", "search": "It's the lowest found in 48 tries with the learned potential OrbMol-v2, refined in PBE0-D3(BJ). Only the potential's own saddle, which lies close by, was followed downhill to both sides.", "check_against_measurements": "This kind of step is unchecked, as the check had no such case. A check on 9 measured activation energies (of β-hydride elimination from alkyls of B, Al and Ga, and of the decay of SiH4, Si2H6 and GeH4) missed its marks, as only 5 gave a saddle in PBE0. With ωB97M-V added for such saddles, 9 of the same cases give one, and ωB97M-V is off by a mean of 10 kJ/mol (6.3%), and most on Si2H6, whose saddle lies under its products. Its changes between like molecules are 83% off, and too few are clear for a verdict.", "from_the_separate_reactants_to_the_saddle_without_tunnelling": {"enthalpy_at_298_K_kJ_per_mol": {"ωB97M-V": 253.1, "PBE0-D3(BJ)": 247.3, "r²SCAN-D4": 233.3, "ωB97M(2)": 251.4, "CCSD(T)": 253.7}, "agreement": "The 5 values agree on its sign. They span 20 kJ/mol, or 8% of ωB97M-V's.", "its_parts_kJ_per_mol": {"ωB97M-V electronic energy": 274.3, "spin–orbit shift": 0.0, "PBE0-D3(BJ) zero-point energy": -21.7, "heating to 298 K": 0.4}, "PBE0-D3(BJ)_entropy_at_298_K_J_per_mol_K": 14, "ωB97M-V_Gibbs_energy_at_1_bar_kJ_per_mol": {"298 K": 249, "500 K": 245, "700 K": 242}, "D3(BJ)_dispersion's_part_of_PBE0's_value_kJ_per_mol": 2.2}, "saddle_in_PBE0-D3(BJ)": {"imaginary_wavenumber_cm⁻¹": 1887, "breaking": [{"bond": "C–H", "length_Å": 1.389, "order": 0.41}, {"bond": "O–C", "length_Å": 1.893, "order": 0.47}], "forming": [{"bond": "O–H", "length_Å": 1.262, "order": 0.38}], "moving_hydrogen's_intrinsic_charge_e": 0.34, "centre's_intrinsic_charge_e": 1.77, "atoms_Å": "Sn 0.000 0.000 0.000; C -3.741 -0.917 -1.395; C -2.576 -1.698 -1.489; O -1.767 -0.826 -0.015; H -4.624 -1.350 -0.942; H -2.901 -0.429 -0.402; H -3.904 -0.139 -2.132; H -2.536 -2.689 -1.057; H -1.815 -1.479 -2.228; C 3.026 -0.084 -1.727; C 1.737 0.410 -2.344; O 0.597 -0.264 -1.842; H 3.142 -1.157 -1.885; H 3.046 0.102 -0.649; H 3.884 0.427 -2.171; H 1.747 0.230 -3.424; H 1.641 1.492 -2.198; C -0.881 2.060 2.540; C 0.265 2.427 1.624; O 0.102 1.922 0.312; H -1.832 2.395 2.122; H -0.931 0.977 2.690; H -0.752 2.519 3.523; H 1.211 2.082 2.056; H 0.329 3.515 1.522; C 1.365 -3.104 0.619; C 1.006 -2.146 1.733; O 1.168 -0.792 1.362; H 0.700 -2.978 -0.241; H 2.388 -2.934 0.280; H 1.277 -4.139 0.957; H -0.021 -2.337 2.071; H 1.663 -2.309 2.593"}}, "rates": {"method": "Transition-state theory for this one path, with no tunnelling or recrossing. It's capped where the step or its reverse would outrun the collisions of hard spheres 5 Å across. It's the forward rate alone, in the high-pressure limit, so a small molecule at a reactor's pressure can be far slower, and a surface far faster. The rates aren't checked against measurements, and an error of 10 kJ/mol changes one 8-fold at 300 °C. The methods share their entropies, whose error can be tenfold too, and isn't in the spread.", "200 °C": {"log10_of_the_rate_per_s": {"ωB97M-V": -14.1, "PBE0-D3(BJ)": -13.5, "r²SCAN-D4": -12.0, "ωB97M(2)": -14.0, "CCSD(T)": -14.2}, "spread_across_methods_in_powers_of_ten": 2.3, "in_ωB97M-V": {"set_by": "the saddle", "ΔH_kJ_per_mol": 254, "log10_of_the_prefactor_of_exp(−ΔH/RT)_per_s": 13.9}}, "300 °C": {"log10_of_the_rate_per_s": {"ωB97M-V": -9.2, "PBE0-D3(BJ)": -8.6, "r²SCAN-D4": -7.4, "ωB97M(2)": -9.0, "CCSD(T)": -9.2}, "spread_across_methods_in_powers_of_ten": 1.9, "in_ωB97M-V": {"set_by": "the saddle", "ΔH_kJ_per_mol": 255, "log10_of_the_prefactor_of_exp(−ΔH/RT)_per_s": 14.0}}, "400 °C": {"log10_of_the_rate_per_s": {"ωB97M-V": -5.6, "PBE0-D3(BJ)": -5.2, "r²SCAN-D4": -4.1, "ωB97M(2)": -5.5, "CCSD(T)": -5.7}, "spread_across_methods_in_powers_of_ten": 1.6, "in_ωB97M-V": {"set_by": "the saddle", "ΔH_kJ_per_mol": 255, "log10_of_the_prefactor_of_exp(−ΔH/RT)_per_s": 14.1}}}, "species": [{"species": "Sn(OEt)4", "name": "tetraethoxotin", "formula": "C8H20O4Sn", "spin": "singlet", "starts_relaxed": {"by the learned potential": 64, "by DFT, until clearly higher": 2}, "in_PBE0-D3(BJ)": {"bonds_to_the_centre": [{"ligand": "OEt", "count": 4, "distances_Å": {"Sn–O": 1.949}, "bond_order": 0.73, "relaxed_force_constant_N_per_m": 326, "ligand's_intrinsic_charge_e": -0.45}], "angles_degrees": {"O–Sn–O": [105, 118]}, "centre's_charge_e": {"intrinsic": 1.8, "Bader": 2.44}, "dipole_moment_D": 0.01, "highest_filled_level_eV": -7.68, "orbital_gap_eV": 6.63, "zero_point_energy_kJ_per_mol": 736.0, "entropy_at_298_K_J_per_mol_K": 598, "strongest_harmonic_infrared_bands_[cm⁻¹,km/mol]": [[579, 154], [1099, 343], [1128, 522], [3021, 220], [3109, 184]], "atoms_Å": "Sn 0.000 0.000 0.000; C -3.159 0.244 -1.198; C -2.595 -1.103 -0.807; O -1.646 -1.017 0.240; H -3.925 0.132 -1.968; H -3.603 0.742 -0.335; H -2.379 0.896 -1.606; H -3.395 -1.751 -0.437; H -2.156 -1.593 -1.684; C 2.800 0.587 -1.815; C 1.446 0.576 -2.487; O 0.526 -0.294 -1.854; H 3.216 -0.421 -1.768; H 2.732 0.977 -0.795; H 3.497 1.225 -2.363; H 1.540 0.217 -3.516; H 1.043 1.595 -2.531; C -1.238 2.099 2.354; C -0.059 2.516 1.505; O -0.080 1.936 0.214; H -2.178 2.340 1.855; H -1.222 1.022 2.552; H -1.217 2.609 3.320; H 0.877 2.273 2.021; H -0.074 3.599 1.349; C 1.583 -2.921 0.662; C 1.203 -1.989 1.789; O 1.203 -0.627 1.400; H 0.847 -2.884 -0.148; H 2.557 -2.652 0.250; H 1.628 -3.954 1.015; H 0.225 -2.273 2.195; H 1.929 -2.069 2.603"}}, {"species": "Sn(OH)(OEt)3", "name": "triethoxo(hydroxo)tin", "formula": "C6H16O4Sn", "spin": "singlet", "starts_relaxed": {"by the learned potential": 64, "by DFT, until clearly higher": 3}, "in_PBE0-D3(BJ)": {"bonds_to_the_centre": [{"ligand": "OH", "count": 1, "distances_Å": {"Sn–O": 1.952}, "bond_order": 0.74, "relaxed_force_constant_N_per_m": 335, "ligand's_intrinsic_charge_e": -0.47}, {"ligand": "OEt", "count": 3, "distances_Å": {"Sn–O": 1.947}, "bond_order": 0.72, "relaxed_force_constant_N_per_m": 328, "ligand's_intrinsic_charge_e": -0.46}], "angles_degrees": {"O–Sn–O": [104, 106, 108, 116]}, "centre's_charge_e": {"intrinsic": 1.82, "Bader": 2.46}, "dipole_moment_D": 0.49, "highest_filled_level_eV": -7.86, "orbital_gap_eV": 6.54, "zero_point_energy_kJ_per_mol": 587.3, "entropy_at_298_K_J_per_mol_K": 554, "strongest_harmonic_infrared_bands_[cm⁻¹,km/mol]": [[868, 112], [1099, 261], [1125, 334], [3023, 104], [3110, 94]], "atoms_Å": "Sn 0.000 0.000 0.000; O 0.007 1.752 0.861; H -0.422 1.725 1.719; C 0.107 2.587 -2.495; C -0.893 1.456 -2.416; O -0.322 0.265 -1.901; H 0.442 2.880 -1.497; H 0.975 2.288 -3.086; H -0.345 3.463 -2.967; H -1.261 1.206 -3.415; H -1.762 1.767 -1.823; C -1.511 -2.949 -0.504; C -1.400 -2.415 0.906; O -1.366 -0.999 0.961; H -2.385 -2.535 -1.008; H -1.595 -4.038 -0.497; H -0.623 -2.695 -1.093; H -2.275 -2.716 1.491; H -0.516 -2.837 1.398; C 3.306 0.534 -0.700; C 2.696 -0.847 -0.787; O 1.641 -1.039 0.138; H 2.581 1.305 -0.980; H 3.651 0.741 0.314; H 4.155 0.623 -1.382; H 3.448 -1.605 -0.546; H 2.353 -1.041 -1.810"}}, {"species": "C2H4", "name": "ethylene", "formula": "C2H4", "smiles": "C=C", "spin": "singlet"}], "run_times": ["search over shapes, conformers and spins, with the learned potential OrbMol-v2, 3 runs (6 to 33 atoms): 14 to 1,170 s each on 4 vCPUs (AMD EPYC).", "PBE0-D3(BJ) relaxations and vibrations, in the DFT code, 2 runs (27 to 33 atoms): 442 to 471 s each on 16 vCPUs (AMD EPYC).", "single points in four functionals, with PBE0's charges and bond orders, in the DFT code, 3 runs (27 to 33 atoms): 147 to 234 s each on 16 vCPUs (AMD EPYC).", "PBE0-D3(BJ) relaxations and vibrations, in the DFT code (6 atoms): 10 s on 4 vCPUs (AMD EPYC).", "single points in four functionals, with PBE0's charges and bond orders, in the DFT code (6 atoms): 17 s on 4 vCPUs (AMD EPYC).", "PBE0 single points without and with spin–orbit coupling, in the DFT code, 2 runs (33 atoms): 32 s each on 16 vCPUs (AMD EPYC).", "CCSD(T) in a triple-zeta basis, and MP2 in a quadruple-zeta one, in the DFT code, 3 runs (27 to 33 atoms): 39 to 60 s each on one H200.", "PBE0 single points without and with spin–orbit coupling, in the DFT code (27 atoms): 32 s on 8 vCPUs (AMD EPYC).", "PBE0 single points without and with spin–orbit coupling, in the DFT code (6 atoms): 3 s on 4 vCPUs (AMD EPYC).", "CCSD(T) in a triple-zeta basis, and MP2 in a quadruple-zeta one, in the DFT code (6 atoms): 5 s on 4 vCPUs (AMD EPYC).", "search for the saddle point, with the learned potential OrbMol-v2 (33 atoms): 1,442 s on 4 vCPUs (AMD EPYC).", "PBE0-D3(BJ) saddle search and vibrations, in the DFT code (33 atoms): 268 s on 16 vCPUs (AMD EPYC)."]}